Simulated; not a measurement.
{"what": "The passage of one Ar atom from the gas through monolayer 1H-MoS₂ with one Mo vacancy.", "series": ["Gases through monolayer 1H-MoS₂ with one Mo vacancy (the gas changes)", "Ar through openings in monolayer 1H-MoS₂ (the opening changes)", "Ar through sheets with one metal vacancy (the sheet changes)"], "method": "Plane-wave PAW DFT in VASP 6.6.1, with Gaussian smearing of 0.01 eV, and a correction of the energy for the cell's dipole. Structures, and every value that names no other method, are from r²SCAN+rVV10 on Γ alone, at its own lattice constant. Structures, paths and vibrations are on quicker settings (450 eV, coarser grids and softer datasets), and the values under energies are single points at 500 eV. At each minimum and top the next lower total moment was tried too. So was the next higher, if the free guest and the empty sheet have that much, if moments were opposed, or if the gap for turning a spin was under 1.2 eV. Where a low-lying state had two or more unpaired electrons on separate atoms, one start with those opposed was tried as well. The values of HSE06+D3(BJ), rev-vdW-DF2, RPBE+D3(0) are single points at those structures, from r²SCAN+rVV10's lowest spin state and any of another total within 0.4 eV, and not their own minima or saddles. D3 is added by the library dftd3, with no three-body term. Each value under energies includes the change that r²SCAN+rVV10 gave on a shifted 2×2 k-mesh. The periodic cell is neutral, with one guest, and the sheet free-standing, with no substrate or field. Spin is collinear, with no spin–orbit coupling. Energies are static, with no zero-point or thermal terms, except where they say so.", "search": "The learned potential PET-MAD-S 1.6 proposed the structures. It relaxed the gas from 36 random places and turns within the sheet, each at a fixed height and within 2.0 Å of the defect's middle, and from ten above it. From 3 of the lowest of those in which the gas and the sheet stayed whole, it pulled the gas out to both sides, which gave 3 whole ways through. r²SCAN+rVV10 followed the lowest from end to end, by our own optimiser: each image was relaxed across the path, with a spring to its proposed place, and the saddles of any highest humps were then converged with no spring. A saddle's order was tested only in the gas's own vibrations. Minima were relaxed in r²SCAN+rVV10 with every atom free and the cell fixed. No way was tried on which the gas comes out in pieces or changes atoms with the sheet, and reactions weren't searched for, so a lower route or minimum may exist.", "lab_check": "This kind missed four of its five marks against measurements, in r²SCAN+rVV10, one of them only for want of two rates. The barriers out of bilayer silica's cage for Ar, Kr and Xe are 1% under, 11% over and 22% over those that we infer from release temperatures on Ru (Zhong et al., Adv. Funct. Mater. 29, 1806583), so their rise from Ar to Xe is 57% too steep. Ten wells on graphene are 19% deeper in all than values scaled from graphite's, and neon's twice as deep. Three wells' heights are within 4%. Of twelve measured limits on rates through perfect sheets, ten are met, and for two we have no rate. We found no measured barrier for a known vacancy, boundary or hole, so those are unchecked.", "known_errors": "The search can miss a lower path or minimum. Eight random cases were searched again, harder and from another seed: seven gave the same within 2 meV, and one a top 16% higher. In cells 1.8 times as large, three cases on graphene and h-BN had tops and wells within 7%. The other functionals are at the main one's lattice constant, so part of their spread is strain. In graphene and h-BN, RPBE gains about 0.8 eV for each Å by which the sheet's bonds lengthen in all, which can be most of a low barrier, and rev-vdW-DF2 a third of that. On the chalcogenides that turns the relaxations' noise into up to 0.01 eV, or all of helium's well. ", "definitions": "Energies count from the free, relaxed gas and the empty sheet, unless they say otherwise. The path runs from above the sheet to below it. A height is that of the gas's centre of mass over the sheet's middle plane, as that lies about the opening. A well is a minimum in which the gas is whole, and none of its atoms lies within 1.2 times their covalent radii's sum of one of the sheet's. A minimum that fails that test counts as bonded, but for a noble gas's. The energy that is simply called the well's is that of the lowest before the path's first hump, or where the faces are alike, of any deeper one after its last, whose mirror image would come first. One within the opening is any between the first and last humps, and can lie outside the sheet. The contacts are the shortest, and the tightest for the atoms' covalent radii, and needn't be whole shells. An element's widening is the mean move, away from the gas and within the sheet's plane, of its atom that is nearest to the gas and any up to 0.3 Å further.", "doubts": ["Some of these results are doubtful; see the notes after them."], "empty_sheet": {"cell": "Mo26S54", "lattice_constant_A": 3.176, "faces_are_alike": true, "widest_straight_channel_radius_to_the_nuclei_A": 1.91, "cell_moment_muB": 0, "gap_between_the_cells_levels_at_Γ_eV": {"r²SCAN+rVV10": 0.5, "HSE06+D3(BJ)": 0.9}, "about": "It was relaxed from the lowest form that an earlier search, in our DFT code, had found from starts near the plain cut. One whose atoms have hopped to other sites could be lower.", "largest_move_as_the_opening_relaxed_A": 0.08}, "free_gas": {"moment_muB": 0}, "energies": {"top_over_the_free_gas_eV": {"r²SCAN+rVV10": 4.2, "HSE06+D3(BJ)": 3.72, "rev-vdW-DF2": 4.1, "RPBE+D3(0)": 4.47}, "well_over_the_free_gas_eV": {"r²SCAN+rVV10": -0.092, "HSE06+D3(BJ)": -0.126, "rev-vdW-DF2": -0.086, "RPBE+D3(0)": -0.084}, "top_over_the_well_eV": {"r²SCAN+rVV10": 4.3, "HSE06+D3(BJ)": 3.85, "rev-vdW-DF2": 4.19, "RPBE+D3(0)": 4.55}}, "agreement": {"top_over_the_free_gas": "The 4 functionals span 0.75 eV (18% of r²SCAN+rVV10's value), and agree on the sign.", "well_over_the_free_gas": "The 4 functionals span 0.042 eV (46% of r²SCAN+rVV10's value), and agree on the sign."}, "the_gas's_vibrations_per_cm": {"about": "Harmonic, with the sheet held still, and negative where imaginary. Those under about 100 are within the noise.", "at_the_top": [219, 223], "along_the_path": 166}, "what_zero_point_energy_would_add_to_the_top_eV": 0.027, "rates": {"about": "Passages a second through one opening, from the gas at 1 bar, by harmonic transition-state theory with no tunnelling: the prefactor times exp(−top/kT). The prefactor has the ideal gas's free energy, and its vibrations and zero-point energy, free and at the top, with the sheet held still and soft or imaginary modes taken as at least 50 cm⁻¹. It counts one saddle, however many alike there are, and assumes that the opening is empty, so it's rough, by a factor of ten or more. A method whose rate would exceed that at which the gas arrives at the channel is left out.", "at_25_C": {"the_gas's_entropy_J_per_mol_K": 155, "log10_of_arrivals_per_s": 8.4, "log10_of_the_prefactor_per_s": 5.7, "log10_of_the_rate_per_s": {"r²SCAN+rVV10": -65.3, "HSE06+D3(BJ)": -57.2, "rev-vdW-DF2": -63.6, "RPBE+D3(0)": -69.9}, "spread_in_decades": 12.7}, "at_400_C": {"the_gas's_entropy_J_per_mol_K": 172, "log10_of_arrivals_per_s": 8.3, "log10_of_the_prefactor_per_s": 5.9, "log10_of_the_rate_per_s": {"r²SCAN+rVV10": -25.5, "HSE06+D3(BJ)": -21.9, "rev-vdW-DF2": -24.8, "RPBE+D3(0)": -27.6}, "spread_in_decades": 5.6}}, "well_before_the_top": {"height_A": 4.84, "from_the_axis_A": 0.07, "closest_contacts_A": ["Ar to S 3.76", "Ar to S 3.79", "Ar to S 3.82"], "bader_charge_e": -0.01, "largest_move_of_a_sheet_atom_A": 0.0, "cell_moment_muB": 0, "gap_between_the_cells_levels_at_Γ_eV": {"r²SCAN+rVV10": 0.49, "HSE06+D3(BJ)": 0.9}}, "top_of_the_path": {"height_A": 0.01, "from_the_axis_A": 0.0, "closest_contacts_A": ["Ar to S 2.87", "Ar to S 2.87", "Ar to S 2.87", "Ar to S 2.88", "Ar to S 2.88", "Ar to S 2.88", "Ar to Mo 3.30", "Ar to Mo 3.30", "Ar to Mo 3.30", "Ar to Mo 3.30", "Ar to Mo 3.30", "Ar to Mo 3.30"], "bader_charge_e": -0.09, "widening_A": {"S": 0.4, "Mo": 0.13}, "largest_move_of_a_sheet_atom_A": 0.43, "cell_moment_muB": 0, "gap_between_the_cells_levels_at_Γ_eV": {"r²SCAN+rVV10": 0.54, "HSE06+D3(BJ)": 1.08}, "energy_of_deforming_the_sheet_alone_eV": 1.72}, "path": {"about": "In r²SCAN+rVV10 on the quicker settings and the coarser mesh, with the smearing's entropy. Here energies count from the first image, in which the gas is already near the sheet, at about -0.08 eV from the free gas. The images include the saddles that were climbed. The others are only roughly relaxed, on springs, and can lie a few per cent over those. Of two humps that mirror each other only one was climbed. ", "images_height_A": [4.57, 4.04, 3.55, 3.05, 2.54, 2.01, 1.46, 0.94, 0.47, 0.01, -0.48, -0.94, -1.52, -2.01, -2.54, -3.05, -3.55, -4.04, -4.57], "images_eV": [0.0, 0.19, 0.81, 1.86, 3.11, 4.03, 4.22, 4.18, 4.22, 4.29, 4.23, 4.18, 4.22, 4.03, 3.11, 1.86, 0.8, 0.19, 0.0], "saddles": [{"height_A": 0.01, "eV": 4.29}, {"height_A": -1.52, "eV": 4.22}]}, "structures": {"about": "Cartesian positions in Å, from r²SCAN+rVV10, of the guest and then of 24 of the sheet's atoms about its way.", "cell": [[14.29, 8.25, 0.0], [-14.29, 8.25, 0.0], [0.0, 0.0, 17.0]], "empty": ["Mo 3.17 -0.05 0.00", "S 4.79 -0.93 1.55", "S 4.79 -0.93 -1.55", "S -3.14 1.81 1.55", "S -3.14 1.81 -1.55", "S 1.66 -0.96 1.57", "S 1.66 -0.96 -1.57", "Mo -1.54 2.77 0.00", "S 0.00 1.91 1.57", "S 0.00 1.92 -1.57", "S -1.59 4.62 1.55", "S -1.59 4.62 -1.55", "Mo 1.54 2.77 0.00", "S 3.14 1.81 1.55", "S 3.14 1.81 -1.55", "S 1.59 4.62 1.55", "S 1.59 4.62 -1.55", "Mo -1.63 -2.72 0.00", "S 0.00 -3.62 1.55", "S 0.00 -3.62 -1.55", "Mo 1.63 -2.72 0.00", "Mo -3.17 -0.05 0.00", "S -1.66 -0.96 1.57", "S -1.66 -0.96 -1.57"], "well_before_the_top": ["Ar -0.04 0.06 4.84", "Mo 3.17 -0.05 0.00", "S 4.79 -0.93 1.55", "S 4.79 -0.93 -1.55", "S -3.14 1.81 1.55", "S -3.14 1.81 -1.55", "S 1.66 -0.96 1.57", "S 1.66 -0.96 -1.57", "Mo -1.54 2.77 0.00", "S 0.00 1.92 1.57", "S 0.00 1.92 -1.57", "S -1.59 4.62 1.55", "S -1.59 4.62 -1.55", "Mo 1.54 2.77 0.00", "S 3.14 1.81 1.55", "S 3.14 1.81 -1.55", "S 1.59 4.62 1.55", "S 1.59 4.62 -1.55", "Mo -1.63 -2.72 0.00", "S 0.00 -3.62 1.55", "S 0.00 -3.62 -1.55", "Mo 1.63 -2.72 0.00", "Mo -3.17 -0.05 0.00", "S -1.66 -0.96 1.57", "S -1.66 -0.96 -1.57"], "top_of_the_path": ["Ar 0.00 0.00 0.01", "Mo 3.30 -0.14 0.00", "S 4.91 -0.98 1.56", "S 4.90 -0.98 -1.56", "S -3.06 1.77 1.52", "S -3.06 1.77 -1.52", "S 2.01 -1.16 1.70", "S 2.00 -1.16 -1.70", "Mo -1.53 2.92 0.00", "S 0.00 2.32 1.71", "S 0.00 2.32 -1.70", "S -1.60 4.74 1.56", "S -1.60 4.74 -1.56", "Mo 1.53 2.92 0.00", "S 3.06 1.77 1.52", "S 3.06 1.77 -1.52", "S 1.60 4.74 1.56", "S 1.60 4.74 -1.56", "Mo -1.77 -2.79 0.00", "S 0.00 -3.54 1.52", "S 0.00 -3.54 -1.52", "Mo 1.77 -2.78 0.00", "Mo -3.30 -0.14 0.00", "S -2.01 -1.16 1.70", "S -2.00 -1.16 -1.70"]}, "notes_on_the_results": {"doubts": ["1 of the proposed minima didn't relax in DFT, and could be lower."]}, "run_times": ["r²SCAN+rVV10 relaxations of the perfect sheet's unit in VASP, at eight lattice constants (3 atoms): 1,317 s on 8 vCPUs (AMD EPYC).", "r²SCAN+rVV10 relaxation in VASP, with any trials of other spin states, 6 runs (80 to 81 atoms): 3,840 to 21,838 s each on 32 vCPUs (AMD EPYC, Intel Xeon).", "a search for resting places and paths, by the learned potential PET-MAD-S 1.6 (81 atoms): 398 s on 8 vCPUs (AMD EPYC).", "r²SCAN+rVV10 relaxation of one image across its path, in VASP, 19 runs (81 atoms): 442 to 1,371 s each on 16 vCPUs (AMD EPYC, Intel Xeon).", "r²SCAN+rVV10 search for a saddle in VASP, with the guest's vibrations and any trials of other spin states there, 2 runs (81 atoms): 2,306 to 2,607 s each on 32 vCPUs (AMD EPYC).", "single points in VASP, with any trials of other spin states, by r²SCAN+rVV10, rev-vdW-DF2, RPBE+D3(0), 3 runs (80 to 81 atoms): 6,504 to 9,576 s each on 16 vCPUs (AMD EPYC).", "single points in VASP, with any trials of other spin states, by r²SCAN+rVV10, HSE06+D3(BJ), 3 runs (80 to 81 atoms): 4,083 to 9,183 s each on 32 vCPUs (AMD EPYC, Intel Xeon).", "single points in VASP, with any trials of other spin states, by r²SCAN+rVV10 (80 atoms): 2,983 s on 16 vCPUs (Intel Xeon).", "single points in VASP, with any trials of other spin states, by r²SCAN+rVV10, rev-vdW-DF2, RPBE+D3(0) (1 atoms): 309 s on 8 vCPUs (AMD EPYC).", "single points in VASP, with any trials of other spin states, by r²SCAN+rVV10, HSE06+D3(BJ) (1 atoms): 159 s on 8 vCPUs (AMD EPYC).", "single points in VASP, with any trials of other spin states, by r²SCAN+rVV10 (1 atoms): 88 s on 8 vCPUs (AMD EPYC)."]}